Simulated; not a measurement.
{"formula": "MnCo2Pt8", "space_group": "C2/m", "property": "magnetic ground state among collinear orders", "method": {"name": "r²SCAN", "program": "dft", "known_error": "On metals of V to Ni other than oxides and halides in our tests, it told rightly whether a magnet has a net moment or is an antiferromagnet in 82 of 96, made strong magnets' net moments 14% too large on average, and gave moments to 13 of 22 that have no magnetic order. Its competing phases and elements may have used any of our builds. Put on one zero, their energies agreed within 0.13 meV per atom in nine of ten, but about one magnetic run in fifty ended in another state."}, "notes": ["The moments are spins alone, and a site's is that within a sphere whose radius is about 0.4 of its atom's shortest bond.", "A label such as Pt1 counts that element's sites, in the structure's order.", "The values with spin–orbit coupling rest on a further run, with no atom moved and the spins started along c. All the others leave it out.", "Moments that are too large can reverse the polarisation's sign, as they do in iron.", "r²SCAN puts the magnetic metals Cr, Fe and Co too low in energy beside many of their compounds, so one that has been made can seem unstable, most of all where that element is among its competing phases.", "In our tests r²SCAN made most magnetic metals' net moments too large, a few by over half. A weak moment can be several times too large, and even a large one may not be real."], "caution": "Some of these results are doubtful; see the notes after them.", "values": {"magnetic_order": "ferromagnetic", "kind_of_order_is_decided_in_this_method": true, "net_moment_μB_per_formula_unit": 10.66, "magnetisation_T": 0.77, "site_moments_μB": {"Mn": 4.06, "Co": 2.28, "Pt1": 0.28, "Pt2": 0.29, "Pt3": 0.32, "Pt4": 0.24}, "spin_polarisation_at_fermi_level_percent": -13, "with_spin_orbit": {"sizes_of_spin_moments_μB": {"Mn": 4.04, "Co": 2.26, "Pt": 0.26}, "net_spin_moment_μB_per_formula_unit": 10.43}, "without_it_on_the_same_k_points": {"sizes_of_spin_moments_μB": {"Mn": 4.06, "Co": 2.27, "Pt": 0.28}, "net_spin_moment_μB_per_formula_unit": 10.64}, "list_of_orders": [{"order": "parallel spins", "energy_meV_per_magnetic_atom": 0}, {"order": "spins opposed in none of the Co–Co pairs at 2.74 Å, half of the Co–Mn pairs at 3.88 Å and none of the Co–Co pairs at 4.75 Å", "energy_meV_per_magnetic_atom": 6.5}, {"order": "spins opposed in none of the Co–Co pairs at 2.74 Å, none of the Co–Mn pairs at 3.88 Å and all of the Co–Co pairs at 4.75 Å", "energy_meV_per_magnetic_atom": 16.9}, {"order": "Co opposed to Mn (spins opposed in none of the Co–Co pairs at 2.74 Å, all of the Co–Mn pairs at 3.88 Å and none of the Co–Co pairs at 4.75 Å)", "energy_meV_per_magnetic_atom": 18.5}, {"order": "spins opposed in all of the Co–Co pairs at 2.74 Å, all of the Co–Mn pairs at 3.88 Å and none of the Co–Co pairs at 4.75 Å", "energy_meV_per_magnetic_atom": 45}]}, "structure": {"cell": {"a": 13.999, "b": 3.889, "c": 6.125, "beta": 105.4}, "sites": [["Mn", "2a", 0, 0, 0], ["Co", "4i", 0.2728, 0, 0.3641], ["Pt", "4i", 0.0979, 0, 0.4544], ["Pt", "4i", 0.1816, 0, 0.9179], ["Pt", "4i", 0.3596, 0, 0.8071], ["Pt", "4i", 0.4521, 0, 0.2742]], "relaxed_in": "r²SCAN", "starting_structure": "a calculated one from the Alexandria database"}, "ground_state": {"method": "r²SCAN", "program": "dft", "energy_above_hull_meV_per_atom": 41}, "notes_on_the_results": {"notes": ["By their coarse meshes of k-points, the list's energies can be several meV off.", "The polarisation is averaged over about 0.1 eV, and is negative since it favours the minority spin.", "This is the lowest state found from 14 collinear starts. The list's distances and energies, per Mn or Co atom, are from rougher runs with fewer k-points, on the structure relaxed from parallel spins. With the two compared states relaxed and with the full k-points, the best other state lies 6.6 meV per Mn or Co atom higher. The list leaves out further states, from +23 up."]}}